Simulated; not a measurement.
{"formula": "LaPrI6", "space_group": "Amm2", "property": "refractive index and optical absorption", "method": {"name": "r²SCAN+rVV10 by independent particles, moved to HSE06's gap, without excitons, local fields, phonons or spin–orbit coupling", "program": "our DFT code", "known_error": "We have no test with 4f electrons held in the core, and in our tests on 54 other crystals with direct gaps over 1.2 eV, it missed the refractive index measured below the gap by 3% on average."}, "notes": ["The onsets share the error of HSE06's gap. In our tests on six semiconductors with 4f electrons in the core, HSE06's gap was narrower than the measured one, mostly an edge of absorption, by 0.35 eV on average and by up to 0.6.", "Coordinates of k are in the reciprocal axes of the conventional cell.", "The remaining notes are on the crystal's structure and ground state.", "Pr is calculated as trivalent, with its 4f electrons held in the core, so their moment and levels are left out. Its PAW file is pslibrary's, regenerated with an added f projector that was set by agreement with VASP.", "The gap in r²SCAN+rVV10 is usually too narrow, but the 4f levels that are left out, above all Pr's and Tb's, can really lie inside a wide gap, and make the real one narrower still.", "With spin–orbit coupling a gap in r²SCAN+rVV10 is usually too narrow, so it needn't be nearer the real one than the gap without.", "The ground state's values with spin–orbit coupling are our DFT code's without it, plus the changes that VASP finds in r²SCAN, since our DFT code can't add it with our PAW files that hold 4f electrons in the core."], "caution": "The crystal's structure or ground state is in some doubt; see the notes after the results.", "structure": {"cell": {"a": 10.047, "b": 4.389, "c": 14.051}, "sites": [["La", "2a", 0, 0, 0], ["Pr", "2b", 0.5, 0, 0.4852], ["I", "2a", 0, 0, 0.6645], ["I", "2b", 0.5, 0, 0.8226], ["I", "4c", 0.1863, 0, 0.3869], ["I", "4c", 0.316, 0, 0.0978]], "relaxed_in": "r²SCAN+rVV10", "starting_structure": "a calculated one from the Open Quantum Materials Database"}, "values": {"refractive_index_at_long_wavelengths": 2.29, "electronic_permittivity": 5.25, "refractive_index_at_589_nm": 2.42, "refractive_index_at_589_nm_by_polarisation": {"along a": 2.46, "along b": 2.47, "along c": 2.33}, "birefringence_at_long_wavelengths": 0.111, "birefringence_at_589_nm": 0.139, "abbe_number": 13, "onset_of_direct_absorption_at_1_per_μm_eV": 3.3, "onset_above_band_gap_eV": 0.73, "onset_of_direct_absorption_at_10_per_μm_eV": 3.67, "direct_absorption_at_589_nm_per_μm": 0, "efficiency_of_an_ideal_solar_cell_0.5_μm_thick_by_direct_absorption_percent": 3.1}, "ground_state": {"method": "r²SCAN+rVV10", "program": "our DFT code", "energy_above_hull_meV_per_atom": 1, "magnetic_order_without_4f_moments": "none"}, "notes_on_the_results": {"notes": ["Every transition is moved up by 0.50 eV, which makes the least direct gap 2.80 eV, as in HSE06. The band gap in HSE06 is 2.58 eV, and without phonons nothing is absorbed between the two.", "The transition across r²SCAN+rVV10's least direct gap, at a point near k = (0, 0, 0.67), is weak: its Kane energy 2|p|²/m is 0.06 eV, as a mean over polarisations (0.17 along a, 0.00 along b and 0.00 along c). The first transition at that point whose mean Kane energy is 1 eV or more lies 0.63 eV higher.", "Direct absorption that is under 1 per μm, but can still matter in a thick piece, begins at the least direct gap of 2.80 eV.", "Some polarisation reaches 1 per μm at 2.94 eV, and at 3.35 eV all of them do, a spread of 0.42 eV. By axis, it is first reached at 2.94 eV along a, 3.35 eV along b and 3.35 eV along c. In between, the strongest absorption falls back to 1.7 per μm, at 3.24 eV.", "Up to 10 eV, the mean ε₂, smoothed by 0.1 eV, has a peak of 8.8 at 5.8 eV.", "Sunlight (AM1.5G) offers 5.3 mA/cm² above the band gap of 2.58 eV, of which a film 500 nm thick on a mirror, with no reflection at its front, absorbs 1.5 by direct transitions. With only the radiative loss of a perfect absorber with that gap, a film's efficiency would be 3.1%.", "Local fields would lower the index and the absorption most for light polarised perpendicular to its layers. In our tests on four layered semiconductors, that index less the one within the layers was 0.2 to 0.6 too high, so a large birefringence may be half the real one, and a small one many times too small or of the wrong sign. If p, d or f levels of I form a band edge, spin–orbit coupling mixes them, which can brighten a weak or forbidden transition, though not one that parity forbids, and can shrink the spread between polarisations. The 4f electrons of Pr are held in the core, so every transition from or to them is missing, and the real crystal can absorb light below these onsets. r²SCAN+rVV10 misplaces the f levels of La, so the transitions from or to them are unreliable.", "Spin–orbit coupling, which is left out, narrows the least direct gap by an estimated 0.18 eV, and may move the onsets by as much. The Abbe number would be lower, with the edge so near to blue light.", "The remaining notes are on the crystal's structure and ground state.", "The ground state's band edges weren't searched for again with spin–orbit coupling, so its gap with that may be too wide."]}, "run_times": {"this_property": ["Our DFT code, HSE06 single point with band energies (8 atoms, 48 k-points, bands at 1 k-point): 4.3 min on 16 vCPUs (Intel Xeon).", "Our DFT code, r²SCAN+rVV10 single point with independent-particle optics (8 atoms, 81 k-points, 132 bands, k·p interpolation between the k-points): 2.6 min on 4 vCPUs (Intel Xeon).", "Our DFT code, r²SCAN+rVV10 single point with independent-particle optics (8 atoms, 81 k-points, 1 k-point for the optics, 35 empty bands): 1.9 min on 4 vCPUs (Intel Xeon).", "Together these used 87 vCPU-minutes."]}}